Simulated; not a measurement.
{"formula": "SrNi2V2O8", "space_group": "I4_1cd", "property": "refractive index and optical absorption", "method": {"name": "r²SCAN+U by independent particles, moved to HSE06's gap, without excitons, local fields, phonons or spin–orbit coupling", "program": "dft", "known_error": "We have no test on magnets, and in our tests on 54 other crystals with direct gaps over 1.2 eV, it missed the refractive index measured below the gap by 3% on average."}, "notes": ["In a magnet one shift for all transitions is crude, and those within an ion's own shell, which colour many such crystals, are missing.", "The onsets share the error of HSE06's gap. In our tests on 44 magnetic insulators of 3d metals, HSE06 missed the measured gap, mostly an edge of absorption, by 0.7 eV on average, and was usually too wide.", "The remaining notes are on the crystal's structure and ground state.", "In our tests on oxides of divalent Mn or Ni, the gap in r²SCAN with a U was mostly too narrow, by up to 1.8 eV.", "r²SCAN+U can choose the wrong magnetic order, or give one to a crystal that really has none."], "values": {"refractive_index_at_long_wavelengths": 2.12, "electronic_permittivity": 4.48, "refractive_index_at_589_nm": 2.19, "refractive_index_at_589_nm_by_polarisation": {"across c": 2.2, "along c": 2.16}, "birefringence_at_long_wavelengths": 0.034, "birefringence_at_589_nm": 0.037, "abbe_number": 23, "onset_of_direct_absorption_at_1_per_μm_eV": 4.36, "onset_above_band_gap_eV": 0.06, "onset_of_direct_absorption_at_10_per_μm_eV": 4.45, "direct_absorption_at_589_nm_per_μm": 0, "efficiency_of_an_ideal_solar_cell_0.5_μm_thick_by_direct_absorption_percent": 0.0}, "structure": {"cell": {"a": 12.179, "c": 8.335}, "sites": [["Sr", "8a", 0, 0, 0], ["Ni", "16b", 0.1666, 0.17, 0.2809], ["V", "16b", 0.0797, 0.2592, 0.9097], ["O", "16b", 0.0037, 0.3521, 0.5035], ["O", "16b", 0.0015, 0.171, 0.3088], ["O", "16b", 0.1605, 0.3314, 0.7741], ["O", "16b", 0.1573, 0.1795, 0.0401]], "relaxed_in": "r²SCAN+U (U = 2.4 eV on Ni and 1 eV on V)", "starting_structure": "a measured one from the Crystallography Open Database"}, "ground_state": {"method": "r²SCAN+U", "program": "dft", "energy_above_hull_meV_per_atom": 0, "magnetic_order": "antiferromagnetic"}, "notes_on_the_results": {"notes": ["Every transition is moved up by 1.08 eV, which makes the least direct gap 4.31 eV, as in HSE06. That is also its band gap.", "The transition across r²SCAN+U's least direct gap, at Γ, is forbidden or nearly so: its Kane energy 2|p|²/m is under 0.01 eV. The first transition at that point whose mean Kane energy is 1 eV or more lies 1.08 eV higher.", "The polarisations' onsets lie close together: their spread, from where one reaches 1 per μm to where all do, is 0.03 eV.", "Up to 11 eV, the mean ε₂, smoothed, has peaks of 5.4 at 5.6 eV, 5.5 at 7.0 eV and 5.5 at 8.5 eV."]}, "run_times": {"this_property": ["HSE06 single point with band energies (52 atoms, 2×2×2 k-mesh, bands at 1 k-point, spin-polarised): 86 s on 32 vCPUs (AMD EPYC).", "r²SCAN+U single point with independent-particle optics, 2 runs (52 atoms, 81 k-points, spin-polarised): 9.7 min (1 k-point for the optics, 177 empty bands) and 83 min (240 empty bands) on 16 vCPUs (AMD EPYC).", "Together these used 25 vCPU-hours."]}}